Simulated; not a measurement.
{"formula": "Bi3TeSe2", "space_group": "P-3m1", "property": "optical response and colour of a metal", "method": {"name": "r²SCAN+rVV10", "program": "dft", "known_error": "In our tests on 21 metals, its reflectance near 633 nm missed the measured one by 4 percentage points in the median, but by 19 to 28 in copper, TiN and AuAl₂, and in an earlier test by 38 in VN."}, "notes": ["The spectrum is that of independent particles, without local fields or spin–orbit coupling. The free electrons' damping isn't calculated, but taken as 0.1 eV. The transitions between bands are smeared by 0.1 eV, and their lifetimes, which would smooth peaks and dips, are left out.", "A reflectance is a flat surface's at normal incidence, and the colour is that of its mirror reflection in daylight. They and ε are means over polarisations. The film is free-standing and has that mean ε, and the sunlight is AM1.5G. The sphere is far smaller than the wavelength, and a value for a range is a mean over photon energy.", "Local fields would change ε most for light polarised perpendicular to its layers."], "caution": "Some of these results are doubtful; see the notes after them.", "values": {"unscreened_plasma_energy_of_free_electrons_eV": null, "polarisation_of_plasmon_and_onset": "none, as they are those of the mean ε", "lowest_plasmon_eV": null, "interband_onset_eV": null, "reflectance_percent": {"450 nm": 66, "550 nm": 58, "633 nm": 53, "650 nm": 53}, "permittivity_at_633_nm": {"ε1": 26, "ε2": 24}, "interband_ε2": {"0.5 eV": 12, "0.75 eV": 11, "1 eV": 12, "1.25 eV": 11, "1.5 eV": 14, "2 eV": 25, "3 eV": 29, "5 eV": 3.0}, "colour_CIELAB": {"L*": 81, "a*": -1, "b*": -7, "C*": 7}, "sunlight_absorbed_by_an_opaque_piece_percent": 47, "daylight_through_a_10_nm_film_percent": 11, "width_of_hyperbolic_range_eV": 0.0, "absorption_of_a_small_sphere_in_water_um2_per_um3": {"400 to 700 nm": 5.9, "700 to 1350 nm": 1.9}, "mean_interband_ε2_from_800_to_2500_nm": 12}, "structure": {"cell": {"a": 4.277, "c": 24.01}, "sites": [["Bi", "2c", 0, 0, 0.1172], ["Bi", "2d", "1/3", "2/3", 0.2721], ["Bi", "2d", "1/3", "2/3", 0.5357], ["Te", "2c", 0, 0, 0.3465], ["Se", "2d", "1/3", "2/3", 0.056], ["Se", "2d", "1/3", "2/3", 0.8044]], "relaxed_in": "r²SCAN+rVV10", "starting_structure": "a calculated one from the Open Quantum Materials Database"}, "ground_state": {"method": "r²SCAN+rVV10", "program": "dft", "energy_above_hull_meV_per_atom": 9, "magnetic_order": "none"}, "notes_on_the_results": {"notes": ["In this method it is a semimetal, whose few free carriers depend on how the Fermi level is smeared. Their plasma energy comes out about 0.7 eV (0.8 across c and 0.2 along c), which is too rough to count as a value, and the plasmon gets none either.", "Up to 8 eV, the mean ε₂ of the transitions between bands has a local peak of 44 at 2.5 eV. It is already over 1 at 0.3 eV, the lowest energy that is looked at, so no onset is given.", "At 633 nm, depending on the polarisation, it reflects 56% across c and 49% along c, a contrast of 7 points.", "The absorption of a small sphere of it in water has no strong, clear peak between 0.5 and 5 eV, but rises to 147 μm² per μm³ by 5 eV. The sphere's plasmon needs ε₁ near −3.5 and a small ε₂.", "From 2.57 eV to 2.83 eV, ε₁ is negative for one polarisation and positive for another, and that is the widest of several such stretches. But to count as hyperbolic it has to be larger in size than ε₂ in both, and no such range is 0.05 eV wide. Within that stretch it comes nearest at 2.67 eV, where ε is −6.4 + 39i across c and 6.8 + 44i along c.", "The remaining notes are on the crystal's structure and ground state.", "Another structure of this formula, one from OQMD in space group P-3m1 too but with its atoms arranged differently, lies 7 meV per atom below the crystal.", "The ground state's bands, in r²SCAN+rVV10, touch or overlap only slightly, and that functional can close a real gap."]}, "run_times": {"this_property": ["r²SCAN+rVV10 single point with independent-particle optics (12 atoms, 200 k-points, 102 empty bands): 17 min on 16 vCPUs (AMD EPYC)."]}}